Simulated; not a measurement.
{"formula": "UAl3", "space_group": "Pm-3m", "property": "relaxed structure and ground state", "method": {"name": "vdW-DF2", "program": "VASP 6.6.1", "in_general": "The crystal is relaxed with density functional theory in VASP, a plane-wave PAW code, using vdW-DF2, a nonlocal van der Waals functional, with spin. DFT starts from a learned potential's guess (PET-MAD or PET-OMat) where that lies near the starting structure, and from the starting structure too where the guess goes far. A few collinear magnetic orders are tried wherever a moment survives, and the relaxation keeps the starting symmetry unless such an order lowers it. All this is at 0 K, for perfectly ordered crystals, without zero-point energy, spin–orbit coupling or a Hubbard U. VASP gives the energies, forces and stresses, and our own optimiser moves the atoms and the cell, with the stress corrected for the finite cutoff.", "caveats": ["The moments on uranium are the spins alone, without the orbital moment, which opposes the spin and is usually as large or larger. The real moments on uranium, and their order, may be quite different, and in many such metals they vanish.", "Spin–orbit coupling, which is left out, splits the 5f bands of uranium, and DFT can miss strong correlation in them, so the real states at the Fermi level may be quite different.", "A partly filled f shell can have several states, which VASP didn't search, so this one may not be the lowest. We haven't tested this functional against measurements on such crystals."]}, "notes": ["The moments on uranium are the spins alone, without the orbital moment, which opposes the spin and is usually as large or larger. The real moments on uranium, and their order, may be quite different, and in many such metals they vanish.", "Uranium has no stable isotope, so this crystal is radioactive.", "A partly filled f shell can have several states, which VASP didn't search, so this one may not be the lowest. We haven't tested this functional against measurements on such crystals."], "caution": "Some of these results are doubtful; see the notes after them.", "values": {"volume_Å3_per_atom": 21.0, "density_g_per_cm3": 6.31, "formation_energy_eV_per_atom": -0.37, "band_gap_eV": 0.0, "magnetic_order": "antiferromagnetic", "net_spin_moment_μB_per_formula_unit": 0.0, "largest_atomic_spin_moment_μB": 2.25}, "structure": {"cell": {"a": 4.379}, "sites": [["U", "1a", 0, 0, 0], ["Al", "3c", 0, 0.5, 0.5]], "relaxed_in": "vdW-DF2", "starting_structure": "a calculated one from the Materials Project", "before_relaxation": {"space_group": "Pm-3m", "cell": {"a": 4.28}, "sites": [["U", "1a", 0, 0, 0], ["Al", "3c", 0, 0.5, 0.5]]}}, "notes_on_the_results": {"notes": ["Relaxed UAl₃: space group Pm-3m, 4 atoms in the primitive cell, 21.00 Å³ per atom, 6.31 g/cm³", "Neighbours: U has 12 Al at 3.10 Å [cuboctahedron]. Al has 4 U at 3.10 Å and 8 Al at 3.10 Å [cuboctahedron].", "Formation energy: −0.370 eV per atom, from α-U (space group Cmcm) and fcc Al (space group Fm-3m).", "Magnetism: antiferromagnetic, with no net moment. Spins are opposed in all of the U–U pairs at 4.38 Å and in none at 6.19 Å. The spins form alternating (111) layers, 2.5 Å apart. The moments within atomic spheres, whose radii are about 0.4 of each atom's shortest bond and so grow with it, are U ±2.25 μB.", "This is the lowest state found from five collinear starts. On the structure relaxed from parallel spins, rougher runs with fewer k-points give the states these energies in meV per U, by the share of U–U pairs that are opposed: this order (all at 4.38 Å), −131; 2/3 at 4.38 Å, −45; 1/3 at 4.38 Å, −23; parallel, 0. With the full k-points, and relaxed only where that promised a gain, this state lies 135 meV per U below parallel spins. Relaxing this order promised next to no gain, so its structure is the one to which the parallel start relaxed. The list leaves out the state without moments, which lies at +389.", "The fillings of the 5f orbitals in these states weren't compared, so some of the difference between them may not be a coupling of the spins. A test from parallel spins can end in the filling that they have here, and so can't rule that out.", "Band gap (vdW-DF2): none, so it is a metal. The density of states at the Fermi level, averaged over about 0.1 eV, is 0.65 per eV per atom. Spin–orbit coupling, which is left out, splits the 5f bands of uranium, and DFT can miss strong correlation in them, so the real states at the Fermi level may be quite different."]}, "run_times": {"this_calculation": ["VASP, vdW-DF2 single point, 10 runs: from 10 s (4 atoms, 7×7×7 k-mesh, light settings) to 62 s (8 atoms, 250 k-points, spin-polarised, light settings) on 16 vCPUs, summing to 5.2 min.", "The learned potential PET-OMat, finite-difference Hessian to precondition DFT's relaxation, 2 runs (4 atoms): 7 to 12 s each on 4 vCPUs.", "VASP, vdW-DF2 relaxation, 2 runs (4 atoms, spin-polarised, 3 steps): 52 s (256 k-points) and 2.2 min (1,372 k-points) on 16 vCPUs.", "VASP, vdW-DF2 single point with band energies (8 atoms, 7×7×7 k-mesh, bands at 47 k-points, spin-polarised): 97 s on 16 vCPUs (Intel Xeon).", "Together these used 2.6 vCPU-hours."]}}